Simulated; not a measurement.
{"formula": "Ba4PaRu3O12", "space_group": "Cm", "property": "relaxed structure and formation energy", "method": {"name": "r²SCAN", "program": "dft", "known_error": "On compounds of Pa to Cm in our tests, with or without rVV10, it missed over 50 measured formation enthalpies by 0.07 to 0.08 eV per atom and 147 volumes by 2.2% on average. Its competing phases and elements may have used any of our builds. Put on one zero, their energies agreed within 0.13 meV per atom in nine of ten, but about one magnetic run in fifty ended in another state."}, "notes": ["A learned potential took the relaxation's first steps, and DFT finished it. No distortion of lower symmetry was looked for, except any that an order of spins or orbitals brings, so the crystal may be unstable against one.", "The values with spin–orbit coupling rest on a further run, with no atom moved and the spins started along c. All the others leave it out. With Pa to Cm we haven't tested the coupling's effect on the formation energy against measurement, and it can differ much between functionals and between programs.", "The hull is built from a list of measured and predicted phases of these elements, in the same method. Most of those were relaxed by a learned potential and then loosely by DFT, which in a few left the potential's cell as it was.", "In our tests the cohesive energies of 22 transition metals missed by 0.4 eV per atom on average, and a compound carries its elements' errors in proportion.", "In our tests the cohesive energies of Th to Cm missed by up to 1 eV per atom.", "A label such as Ba1 counts that element's sites, in the structure's order.", "The crystal's structure is within 0.1 Å of space group C2/m.", "The formation energy is relative to bcc Ba, tetragonal Pa, hcp Ru and O₂ molecules.", "Few compounds of Pa have been made, so a missing competing phase is likelier than usual.", "Protactinium has no stable isotope, so this crystal is radioactive.", "Its gap is called direct or indirect in the zone of the magnetic cell, which is twice as large as the crystal's primitive cell and folds its bands.", "The magnetic orders were compared without spin–orbit coupling, which is strong on Ru, and can change which is lowest.", "r²SCAN can choose the wrong magnetic order, or give one to a crystal that really has none."], "caution": "Some of these results are doubtful; see the notes after them.", "values": {"formation_energy_eV_per_atom": -2.507, "energy_above_hull_meV_per_atom": 0, "cohesive_energy_eV_per_atom": 5.88, "band_gap_eV": 0.24, "gap_is_direct": false, "least_direct_gap_eV": 0.33, "density_g_per_cm3": 7.21, "volume_Å3_per_atom": 14.7, "magnetic_order": "antiferromagnetic", "kind_of_order_is_decided_in_this_method": true, "net_moment_μB_per_formula_unit": 0.0, "formation_energy_with_spin_orbit_eV_per_atom": -2.514, "band_gap_with_spin_orbit_eV": 0.22, "dimensions_of_bonding": 3, "is_polar": false, "nearest_neighbours_Å": {"Ru–O": 1.98, "Pa–O": 2.15, "Ba–O": 2.74}, "neighbours": {"Ba1, Ba2, Ba3 and Ba4": "12 O at 2.74 to 3.37 Å", "Pa": "6 O (4 at 2.15, 1 at 2.17 and 1 at 2.18 Å) [PaO₆ octahedron]", "Ru1 and Ru3": "6 O at 1.98 to 2.05 Å and 1 Ru at 2.50 to 2.53 Å [RuO₆ octahedron, angles 84 to 93°]", "Ru2": "6 O (4 at 2.01 and 2 at 2.04 Å) and 2 Ru at 2.50 and 2.53 Å [RuO₆ octahedron, angles 85 to 95°]", "O1, O2, O6 and O7": "1 Ru at 1.98 to 2.02 Å, 1 Pa at 2.15 to 2.18 Å and 4 Ba at 2.88 to 3.37 Å", "O3, O4, O5 and O8": "2 Ru at 2.00 to 2.05 Å (76 to 78° apart) and 4 Ba at 2.74 to 2.98 Å"}, "shortest_distances_of_other_pairs_Å": {"Ba–Ru": 3.45, "Ba–Pa": 3.74, "Ba–Ba": 3.94}, "lowest_mixture_of_other_formulas": [{"formula": "BaRuO3", "space_group": "P6_3/mmc", "share_of_atoms": 0.5, "formation_energy_eV_per_atom": -2.047, "structure_is_from": "the Materials Project"}, {"formula": "Ba2Pa2O7", "space_group": "Imma", "share_of_atoms": 0.275, "formation_energy_eV_per_atom": -3.695, "structure_is_by_analogy": true}, {"formula": "Ba4Ru3O10", "space_group": "Cmce", "share_of_atoms": 0.212, "formation_energy_eV_per_atom": -2.164, "structure_is_from": "the Materials Project"}, {"formula": "Ru", "share_of_atoms": 0.013}], "energy_above_that_mixture_meV_per_atom": -8}, "structure": {"cell": {"a": 10.139, "b": 5.908, "c": 10.448, "beta": 110.07}, "sites": [["Ba", "2a", 0, 0, 0], ["Ba", "2a", 0.1463, 0, 0.441], ["Ba", "2a", 0.4092, 0, 0.2364], ["Ba", "2a", 0.557, 0, 0.6808], ["Pa", "2a", 0.2785, 0, 0.8405], ["Ru", "2a", 0.6999, 0, 0.0847], ["Ru", "2a", 0.7778, 0, 0.3392], ["Ru", "2a", 0.8575, 0, 0.5966], ["O", "2a", 0.0559, 0, 0.7228], ["O", "2a", 0.5024, 0, 0.9586], ["O", "2a", 0.6612, 0, 0.4638], ["O", "2a", 0.8966, 0, 0.2163], ["O", "4b", 0.1592, 0.2656, 0.2114], ["O", "4b", 0.247, 0.2546, 0.9735], ["O", "4b", 0.3104, 0.2554, 0.708], ["O", "4b", 0.3973, 0.2706, 0.4692]], "relaxed_in": "r²SCAN", "before_relaxation": {"source": "a guess, made by putting other elements into another crystal's structure, and relaxing or resizing it with learned potentials", "space_group": "R-3m", "cell": {"a": 5.866, "c": 29.366}, "sites": [["Ba", "6c", 0, 0, 0.1328], ["Ba", "6c", 0, 0, 0.2793], ["Pa", "3a", 0, 0, 0], ["Ru", "3b", 0, 0, 0.5], ["Ru", "6c", 0, 0, 0.4151], ["O", "18h", 0.1573, 0.8427, 0.458], ["O", "18h", 0.1611, 0.8389, 0.6238]]}}, "notes_on_the_results": {"notes": ["The crystal's relaxation began in space group R-3m with 20 atoms in the primitive cell, and didn't keep that symmetry.", "Through their 12 O, Ba1 and Ba4 each share faces with 7 Ba, 3 Pa and 4 Ru, and corners with 9 Ba and 3 Ru. Through their 12 O, Ba2 and Ba3 each share faces with 7 Ba, 1 Pa and 6 Ru, and corners with 9 Ba and 3 Ru. Through its 6 O, Pa shares faces with 8 Ba, and corners with 6 Ru. Through their 6 O, Ru1 and Ru3 each share faces with 7 Ba and 1 Ru, and corners with 3 Ba and 3 Pa. Through its 6 O, Ru2 shares faces with 6 Ba and 2 Ru, and corners with 6 Ba.", "Another structure of this formula, one built by analogy with a form of Ba₄TbRu₃O₁₂, in space group R-3m, is level with the crystal, and has nearly the same volume.", "Spin–orbit coupling changes the gap by at most a third, and on average narrows the direct gaps by under a third of the least one, so the bands are taken not to be inverted by it. Its band edges weren't searched for again with spin–orbit coupling, so its gap with that may be too wide.", "Without a U, the gap in r²SCAN of a compound with moments on an open d shell can be several times too narrow."]}, "run_times": {"relaxation_and_ground_state": ["The learned potential PET-MAD, first guess at the structure, which DFT may not use (20 atoms): 12 s on 4 vCPUs (AMD EPYC).", "r²SCAN single point, 8 runs (20 atoms): from 17 s (64 k-points, light settings) to 91 s (32 k-points, spin-polarised) on 4 vCPUs (Intel Xeon), summing to 5.6 min.", "r²SCAN single point, 19 runs (spin-polarised): from 11 s (20 atoms, 128 k-points, light settings) to 80 s (40 atoms, 144 k-points) on 16 vCPUs, summing to 9.9 min.", "r²SCAN relaxation, 7 runs (spin-polarised): from 31 s (20 atoms, 196 k-points, 6 steps) to 11 min (40 atoms, 80 k-points, 12 steps) on 16 vCPUs, summing to 20 min.", "r²SCAN single point with band energies, 4 runs (40 atoms, spin-polarised): from 17 s (24 k-points, bands at 11 k-points) to 2.1 min (80 k-points, bands at 98 k-points) on 16 vCPUs, summing to 6.0 min.", "r²SCAN+SOC single point with band energies (40 atoms, 24 k-points, bands at 11 k-points): 2.9 min on 16 vCPUs (Intel Xeon).", "Together these used 11 vCPU-hours."]}}